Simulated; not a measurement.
{"formula": "La2Mg3Sn4", "space_group": "Cmce", "property": "Bader charges", "method": {"name": "r²SCAN, with Bader's analysis of the density", "program": "our DFT code", "known_error": "In our tests on over 100 crystals, our DFT code's and VASP's mean charges of an element differed by 0.01 e in the median, and by about 0.3 e at most, in perchlorates, where our DFT code's match a calculation with all the electrons."}, "notes": ["Sites are numbered by element in the order of the structure's list, and are given only where an element's atoms differ by 0.05 e or more.", "A Bader charge is not an oxidation state: in a salt it's usually smaller, and in an alloy it also counts how the atoms share the space.", "Our own script averages the atoms' charges, and gives any maximum of the density on a bond between two like atoms of a non-metal or metalloid to those atoms.", "Electrons between the atoms, as in an electride, count as an atom's unless the density has a maximum there.", "The values leave out spin–orbit coupling."], "structure": {"cell": {"a": 6.489, "b": 16.924, "c": 8.721}, "sites": [["La", "8f", 0, 0.1147, 0.4171], ["Mg", "4a", 0, 0, 0], ["Mg", "8e", 0.25, 0.286, 0.25], ["Sn", "8e", 0.25, 0.4542, 0.25], ["Sn", "8f", 0, 0.1858, 0.0501]], "relaxed_in": "r²SCAN", "starting_structure": "a calculated one from the Alexandria database"}, "values": {"mean_charges_e": {"La": 1.39, "Mg": 1.46, "Sn": -1.79}, "charges_of_unlike_sites_e": {"Mg1": 1.51, "Mg2": 1.44, "Sn1": -1.58, "Sn2": -2.0}, "mean_basin_volumes_Å3": {"La": 25.4, "Mg": 7.6, "Sn": 41.5}}, "ground_state": {"method": "r²SCAN", "program": "our DFT code", "energy_above_hull_meV_per_atom": 33, "magnetic_order": "none"}, "run_times": {"this_property": ["Our DFT code, r²SCAN single point with Bader charges (18 atoms, 192 k-points): 29 s on 16 vCPUs (AMD EPYC)."]}}